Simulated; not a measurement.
{"formula": "Ti4MnSb2", "space_group": "I4/mcm", "property": "electric field gradients and quadrupole couplings", "method": {"name": "r²SCAN", "program": "dft", "known_error": "In our tests on 74 crystals, none a known magnet or with a U, 83 quadrupole couplings lay typically 10% from the measured ones, but small ones can be far off, and in four salts with nearly degenerate d orbitals Fe's Mössbauer splittings were mostly 1.6 to 3 times too large."}, "notes": ["The gradients are for atoms at rest. Vzz is the tensor's principal value of largest size. A coupling is the size of eQVzz/h, for the isotope's tabulated quadrupole moment Q (Stone, IAEA, INDC(NDS)-0833, 2021).", "Spin–orbit coupling is left out, which can move the gradients at and beside Sb. In our tests it moved some heavy elements' by next to nothing, and Bi's in Bi₂Se₃ by over half.", "The gradients are those of the magnetic state, whose order, uneven filling of the orbitals or slight distortion can give a site a gradient or an asymmetry that the structure's symmetry forbids. Where it makes a site's atoms differ, the largest is given. An NQR line leaves out the hyperfine field of that order, which would split it.", "The remaining notes are on the crystal's structure and ground state.", "r²SCAN can give a metal moments that are too large, or that the real one lacks, and can choose the wrong order."], "caution": "Some of these results are doubtful; see the notes after them.", "values": {"sites": {"Ti": {"Vzz_1e21_V_per_m2": 1.65, "asymmetry": 0.02, "isotope": "49Ti", "quadrupole_coupling_size_MHz": 9.87, "highest_NQR_line_MHz": 2.11}, "Mn": {"Vzz_1e21_V_per_m2": -1.5, "asymmetry": 0.0, "isotope": "55Mn", "quadrupole_coupling_size_MHz": 12.0, "highest_NQR_line_MHz": 3.59}, "Sb": {"Vzz_1e21_V_per_m2": 9.15, "asymmetry": 0.1, "Vzz_axis": "along c", "isotope": "121Sb", "quadrupole_coupling_size_MHz": 120, "highest_NQR_line_MHz": 36.0}}}, "structure": {"cell": {"a": 10.359, "c": 4.985}, "sites": [["Ti", "16k", 0.0826, 0.2022, 0], ["Mn", "4a", 0, 0, 0.25], ["Sb", "8h", 0.1448, 0.6448, 0]], "relaxed_in": "r²SCAN", "starting_structure": "a calculated one, made by putting other elements into a structure from the Materials Project or the Crystallography Open Database and relaxing it with the learned potential PET-OMat"}, "ground_state": {"method": "r²SCAN", "program": "dft", "energy_above_hull_meV_per_atom": 24, "magnetic_order": "ferrimagnetic"}, "notes_on_the_results": {"notes": ["By Löwdin's projections, Sb's p orbital along the axis of Vzz holds 1.30 electrons, and the two across it 1.32 each on average. These counts move charge from anions to cations, so they compare only between sites with like neighbours, and to about 0.03 electron. In our tests an imbalance of under 0.2 electron followed the gradient poorly.", "At Ti and Mn, a coarser mesh of k-points may change the gradient by up to a quarter, or by 0.04 × 10²¹ V/m² where it is small."]}, "run_times": {"this_property": ["r²SCAN single point with electric field gradients, 2 runs (14 atoms, spin-polarised): 37 s (320 k-points) and 48 s (648 k-points) on 16 vCPUs (AMD EPYC).", "r²SCAN single point (14 atoms, 320 k-points, spin-polarised): 41 s on 16 vCPUs (AMD EPYC).", "Together these used 34 vCPU-minutes."]}}